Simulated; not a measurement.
{"formula": "NiPt8Ga2", "space_group": "C2/m", "property": "electric field gradients and quadrupole couplings", "method": {"name": "r²SCAN", "program": "our DFT code", "known_error": "These runs use our DFT code's usual PAW data, as the ground state did."}, "notes": ["The gradients are for atoms at rest. Vzz is the tensor's principal value of largest size. A coupling is the size of eQVzz/h, for the isotope's tabulated quadrupole moment Q (Stone, IAEA, INDC(NDS)-0833, 2021). A site's number counts its element's sites in the structure's order.", "Spin–orbit coupling is left out, which can move the gradients at and beside Pt. In our tests it moved some heavy elements' by next to nothing, and Bi's in Bi₂Se₃ by over half.", "The gradients are those of the magnetic state, whose order, uneven filling of the orbitals or slight distortion can give a site a gradient or an asymmetry that the structure's symmetry forbids. Where it makes a site's atoms differ, the largest is given. An NQR line leaves out the hyperfine field of that order, which would split it.", "The remaining notes are on the crystal's structure and ground state.", "r²SCAN can give a metal moments that are too large, or that the real one lacks, and can choose the wrong order."], "caution": "Some of these results are doubtful; see the notes after them.", "structure": {"cell": {"a": 14.005, "b": 3.959, "c": 6.153, "beta": 107.53}, "sites": [["Ni", "2a", 0, 0, 0], ["Pt", "4i", 0.095, 0, 0.4588], ["Pt", "4i", 0.1742, 0, 0.93], ["Pt", "4i", 0.3497, 0, 0.7805], ["Pt", "4i", 0.4573, 0, 0.2634], ["Ga", "4i", 0.2822, 0, 0.342]], "relaxed_in": "r²SCAN", "starting_structure": "a calculated one from the Alexandria database"}, "values": {"sites": {"Ni": {"Vzz_1e21_V_per_m2": 4.58, "asymmetry": 0.3, "isotope": "61Ni", "quadrupole_coupling_size_MHz": 17.9, "highest_NQR_line_MHz": 9.11}, "Pt1": {"Vzz_1e21_V_per_m2": 7.01, "asymmetry": 0.15, "Vzz_axis": "at 51° to its shortest bond (to Ga)"}, "Pt2": {"Vzz_1e21_V_per_m2": 2.89, "asymmetry": 0.92, "Vzz_axis": "along c"}, "Pt3": {"Vzz_1e21_V_per_m2": 9.4, "asymmetry": 0.9, "Vzz_axis": "at 41° to its shortest bond (to Ga)"}, "Pt4": {"Vzz_1e21_V_per_m2": 5.46, "asymmetry": 0.27, "Vzz_axis": "at 57° to its shortest bond (to Ga)"}, "Ga": {"Vzz_1e21_V_per_m2": -5.57, "asymmetry": 0.42, "isotope": "69Ga", "quadrupole_coupling_size_MHz": 23.0, "highest_NQR_line_MHz": 11.9}}}, "ground_state": {"method": "r²SCAN", "program": "our DFT code", "energy_above_hull_meV_per_atom": 87, "magnetic_order": "ferromagnetic"}, "notes_on_the_results": {"notes": ["By Löwdin's projections in our DFT code, Pt1's d orbitals hold 9.02 electrons, and dxy + dx²−y² − (dxz + dyz)/2 − dz² is −0.05, with z along the axis of Vzz; Pt3's d orbitals hold 9.01 electrons, and dxy + dx²−y² − (dxz + dyz)/2 − dz² is −0.07, with z along the axis of Vzz; Pt4's d orbitals hold 9.01 electrons, and dxy + dx²−y² − (dxz + dyz)/2 − dz² is −0.03, with z along the axis of Vzz. These counts move charge from anions to cations, so they compare only between sites with like neighbours, and to about 0.03 electron. A positive imbalance makes Vzz more positive, but uneven p orbitals, which aren't counted, often outweigh it.", "The gradient at Pt1, Pt2, Pt3 and Pt4 is what is left of large parts that cancel.", "The gradient at Ni is less sure than the known error says. In our repeats of gradients over 0.3 × 10²¹ V/m² that passed our other checks, our DFT code's and VASP's sizes differed by over a quarter at 17 of 48 sites of Ni, against 4% of the sites of most other elements.", "At Ni and Ga, a coarser mesh of k-points may change the gradient by up to a quarter, or by 0.04 × 10²¹ V/m² where it is small.", "We haven't compared a gradient at Pt1, Pt2, Pt3 and Pt4 with measurement, so the known error doesn't cover it.", "Where the asymmetry is near 1, Vzz's sign and axis say little."]}, "run_times": {"this_property": ["Our DFT code, r²SCAN single point with electric field gradients (11 atoms, 1,280 k-points, spin-polarised): 2.6 min on 16 vCPUs (Intel Xeon).", "Our DFT code, r²SCAN single point with electric field gradients on a coarser k-mesh as a check (11 atoms, 600 k-points, spin-polarised): 1.9 min on 16 vCPUs (Intel Xeon).", "Our DFT code, r²SCAN single point (11 atoms, 640 k-points, spin-polarised): 2.7 min on 16 vCPUs (Intel Xeon).", "Together these used 1.9 vCPU-hours."]}}